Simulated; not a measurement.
{"formula": "Cs2Se4S", "space_group": "P-1", "property": "Bader charges", "method": {"name": "r²SCAN+rVV10, with Bader's analysis of the density", "program": "our DFT code", "known_error": "In our tests on over 100 crystals, our DFT code's and VASP's mean charges of an element differed by 0.01 e in the median, and by about 0.3 e at most, in perchlorates, where our DFT code's match a calculation with all the electrons."}, "notes": ["Sites are numbered by element in the order of the structure's list, and are given only where an element's atoms differ by 0.05 e or more.", "A Bader charge is not an oxidation state: in a salt it's usually smaller, and in an alloy it also counts how the atoms share the space.", "Our own script averages the atoms' charges, and gives any maximum of the density on a bond between two like atoms of a non-metal or metalloid to those atoms."], "caution": "The crystal's structure or ground state is in some doubt; see the notes after the results.", "structure": {"cell": {"a": 7.133, "b": 7.914, "c": 9.403, "alpha": 108.14, "beta": 103.15, "gamma": 100.7}, "sites": [["Cs", "2i", 0.218, 0.1802, 0.3673], ["Cs", "2i", 0.2588, 0.5767, 0.8033], ["Se", "2i", 0.0783, 0.2372, 0.9513], ["Se", "2i", 0.2542, 0.5117, 0.167], ["Se", "2i", 0.2405, 0.7849, 0.5002], ["Se", "2i", 0.4089, 0.066, 0.7198], ["S", "2i", 0.2913, 0.0603, 0.9222]], "relaxed_in": "r²SCAN+rVV10", "starting_structure": "a calculated one from the Alexandria database"}, "values": {"mean_charges_e": {"Cs": 0.8, "Se": -0.3, "S": -0.39}, "charges_of_unlike_sites_e": {"Se1": -0.05, "Se2": -0.51, "Se3": -0.61, "Se4": -0.04}, "mean_basin_volumes_Å3": {"Cs": 38.0, "Se": 33.3, "S": 26.6}}, "ground_state": {"method": "r²SCAN+rVV10", "program": "our DFT code", "energy_above_hull_meV_per_atom": 30, "magnetic_order": "none"}, "notes_on_the_results": {"notes": ["The remaining notes are on the crystal's structure and ground state.", "The crystal's relaxation moved far from the starting structure.", "At its size, the gap in r²SCAN+rVV10 is typically 20 to 40% too narrow, by our tests, and can be under half the real one."]}, "run_times": {"this_property": ["Our DFT code, r²SCAN+rVV10 single point with Bader charges (14 atoms, 96 k-points): 15 s on 16 vCPUs (AMD EPYC)."]}}